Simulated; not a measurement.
{"formula": "TlPdTeO6", "space_group": "P-31c", "property": "optical response and colour of a metal", "method": {"name": "r²SCAN", "program": "dft", "known_error": "In our tests on 21 metals, its reflectance near 633 nm missed the measured one by 4 percentage points in the median, but by 19 to 28 in copper, TiN and AuAl₂, and in an earlier test by 38 in VN."}, "notes": ["The spectrum is that of independent particles, without local fields or spin–orbit coupling. The free electrons' damping isn't calculated, but taken as 0.1 eV. The transitions between bands are smeared by 0.1 eV, and their lifetimes, which would smooth peaks and dips, are left out.", "A reflectance is a flat surface's at normal incidence, and the colour is that of its mirror reflection in daylight. They and ε are means over polarisations. The film is free-standing and has that mean ε, and the sunlight is AM1.5G. The sphere is far smaller than the wavelength, and a value for a range is a mean over photon energy. The dip is the lowest clear local minimum from 390 to 750 nm, and its place is only rough.", "The lowest plasmon is taken as the first energy at which ε₁ rises through zero with an ε₂ under 2, or under 5 if that zero is sharp. The strongest peak of energy loss can lie far higher. Over 8 eV ε₁ often grazes zero, so the plasmon can be many eV wide, and another zero could have counted. Its energy hasn't been tested against measurement."], "structure": {"cell": {"a": 5.243, "c": 9.914}, "sites": [["Tl", "2b", 0, 0, 0], ["Pd", "2c", "1/3", "2/3", 0.25], ["Te", "2d", "2/3", "1/3", 0.25], ["O", "12i", 0.0103, 0.3712, 0.6408]], "relaxed_in": "r²SCAN", "starting_structure": "a calculated one from the Alexandria database"}, "values": {"unscreened_plasma_energy_of_free_electrons_eV": 2.07, "least_unscreened_plasma_energy_over_polarisations_eV": 1.98, "polarisation_of_plasmon_and_onset": "none, as they are those of the mean ε", "lowest_plasmon_eV": 20.46, "interband_onset_eV": null, "reflectance_percent": {"450 nm": 26, "550 nm": 17, "633 nm": 19, "650 nm": 17}, "permittivity_at_633_nm": {"ε1": 5.5, "ε2": 2.5}, "dip_in_reflectance": {"wavelength_nm": 540, "reflectance_percent": 17}, "interband_ε2": {"0.5 eV": 5.7, "0.75 eV": 11, "1 eV": 8.1, "1.25 eV": 7.6, "1.5 eV": 2.4, "2 eV": 2.9, "3 eV": 3.5, "5 eV": 4.9}, "colour_CIELAB": {"L*": 50, "a*": 6, "b*": -9, "C*": 11}, "sunlight_absorbed_by_an_opaque_piece_percent": 74, "daylight_through_a_10_nm_film_percent": 72, "width_of_hyperbolic_range_eV": 0.0, "absorption_of_a_small_sphere_in_water_um2_per_um3": {"400 to 700 nm": 9.7, "700 to 1350 nm": 14}, "mean_interband_ε2_from_800_to_2500_nm": 7.4}, "ground_state": {"method": "r²SCAN", "program": "dft", "energy_above_hull_meV_per_atom": 36, "magnetic_order": "none"}, "notes_on_the_results": {"notes": ["The free electrons' plasma energy is 2.07 eV (2.1 across c and 2.0 along c). The mean ε₁ first rises through zero at 0.61 eV, but with an ε₂ of 11 that is too damped to count as a plasmon. The lowest zero that is sharp, or has little loss, is the plasmon at 20.46 eV.", "Up to 8 eV, the mean ε₂ of the transitions between bands has local peaks of 11 at 0.7 eV, 3.5 at 2.1 eV, 5.3 at 2.8 eV and 7.6 at 4.5 eV. It is already over 1 at 0.3 eV, the lowest energy that is looked at, so no onset is given. A clear window, in which it stays under 1 just above the plasmon, is looked for only where the plasmon lies under 5 eV.", "At 633 nm, depending on the polarisation, it reflects 21% across c and 13% along c, a contrast of 8 points.", "Between 0.5 and 5 eV, a small sphere of it in water absorbs with its most prominent peak at 1.40 eV, where its cross-section for each volume is 26 μm² per μm³ and ε is −1.1 + 4.4i for the polarisation that absorbs most. By 5 eV that cross-section has risen further, to 57. The sphere's plasmon needs ε₁ near −3.5 and a small ε₂.", "From 0.85 eV to 1.21 eV, ε₁ is negative for one polarisation and positive for another, and that is the widest of several such stretches. But to count as hyperbolic it has to be larger in size than ε₂ in both, and no such range is 0.05 eV wide. Within that stretch it comes nearest at 0.92 eV, where ε is 1.5 + 8.5i across c and −1.0 + 8.8i along c."]}, "run_times": {"this_property": ["r²SCAN single point with independent-particle optics (18 atoms, 324 k-points, 169 bands, k·p interpolation between the k-points): 2.9 min on 4 vCPUs (Intel Xeon)."]}}